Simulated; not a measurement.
{"formula": "Na2InUTe4", "space_group": "P2/m", "property": "band gap", "method": {"name": "HSE06, without phonons or spin–orbit coupling", "program": "dft", "known_error": "In our tests HSE06 left no gap in two magnets that are measured to have one of about 1 eV or more."}, "notes": ["The calculation keeps the crystal's symmetry, so it could miss a gap that needs orbitals or charges to order, or atoms to pair.", "The remaining notes are on the crystal's structure and ground state.", "A partly filled 5f shell has several states in r²SCAN, and a calculation can end in one that is up to 0.1 eV per atom above the lowest, with another gap and another ranking of the magnetic orders. In our tests, r²SCAN's volumes for metals with moments on uranium ran from 4% too small to 7% too large.", "DFT can miss strong correlation in the 5f bands of uranium, so the real states at the Fermi level may be quite different.", "r²SCAN+rVV10 can give a metal moments that are too large, or that the real one lacks, and can choose the wrong order."], "caution": "The crystal's structure or ground state is in some doubt; see the notes after the results.", "values": {"band_gap_eV": 0.0}, "structure": {"cell": {"a": 7.862, "b": 4.338, "c": 7.781, "beta": 108.98}, "sites": [["Na", "1a", 0, 0, 0], ["Na", "1f", 0, 0.5, 0.5], ["In", "1e", 0.5, 0.5, 0], ["U", "1g", 0.5, 0, 0.5], ["Te", "2m", 0.271, 0, 0.7644], ["Te", "2n", 0.2588, 0.5, 0.2523]], "relaxed_in": "r²SCAN+rVV10", "starting_structure": "a calculated one from the Alexandria database"}, "ground_state": {"method": "r²SCAN+rVV10", "program": "dft", "energy_above_hull_meV_per_atom": 35, "band_gap_eV": 0.0, "band_gap_with_spin_orbit_eV": 0.0, "magnetic_order": "antiferromagnetic", "kind_of_order_is_decided_in_this_method": false}, "notes_on_the_results": {"notes": ["The remaining notes are on the crystal's structure and ground state.", "The ground state's moments on uranium are the spins alone, without the orbital moments that spin–orbit coupling brings. The real moments on uranium, and their order, may be quite different, and in many such metals they vanish.", "The magnetic order is undecided, since the lowest states are too close to rank with confidence."]}, "run_times": {"this_property": ["HSE06 single point with band energies, 2 runs (16 atoms, 30 k-points, bands at 9 k-points, spin-polarised): 13 to 29 min each on 32 vCPUs (Intel Xeon).", "PBEsol+U single point, 3 runs (16 atoms, 6 k-points, spin-polarised): 22 s to 2.0 min each on 4 vCPUs (Intel Xeon), summing to 3.9 min.", "PBEsol+U search for the lowest filling of the orbitals (16 atoms, 6 k-points, spin-polarised, light settings): 7.0 min on 4 vCPUs (Intel Xeon).", "Together these used 23 vCPU-hours."]}}